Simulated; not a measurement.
{"formula": "C12H18CdN10O10P2", "space_group": "P-1", "property": "band gap", "method": {"name": "HSE06, without phonons or spin–orbit coupling, but for the values that name the coupling", "program": "dft", "known_error": "In our tests on crystals of molecules or rare-gas atoms, HSE06's gap was 2 to 4.6 eV narrower than our G₀W₀'s and 3.8 narrower than one measured band gap, though 0.3 above one edge of absorption."}, "notes": ["Coordinates of k are in the reciprocal axes of the conventional cell."], "values": {"band_gap_eV": 4.3, "gap_type": "indirect, but nearly direct", "valence_top_at": "zone-boundary point k = (0.5, 0, 0)", "conduction_bottom_at": "zone-boundary point k = (0.5, 0, −0.5)", "least_direct_gap_eV": 4.31, "least_direct_gap_at": "zone-boundary point k = (0.5, 0, 0)", "band_gap_with_spin_orbit_eV": 4.29}, "structure": {"cell": {"a": 6.809, "b": 9.15, "c": 9.431, "alpha": 100.31, "beta": 106.43, "gamma": 107.89}, "sites": [["Cd", "1a", 0, 0, 0], ["C", "2i", 0.2165, 0.6687, 0.3921], ["C", "2i", 0.2176, 0.4042, 0.4099], ["C", "2i", 0.2457, 0.8231, 0.461], ["C", "2i", 0.2494, 0.5675, 0.4836], ["C", "2i", 0.3108, 0.6261, 0.6437], ["C", "2i", 0.3398, 0.7825, 0.7075], ["P", "2i", 0.379, 0.249, 0.8884], ["O", "2i", 0.1387, 0.8283, 0.1087], ["O", "2i", 0.2489, 0.3564, 0.8907], ["O", "2i", 0.3031, 0.0991, 0.935], ["O", "2i", 0.3771, 0.1931, 0.7185], ["O", "2i", 0.369, 0.6531, 0.0076], ["N", "2i", 0.146, 0.194, 0.2387], ["N", "2i", 0.1588, 0.3438, 0.2573], ["N", "2i", 0.1941, 0.162, 0.3725], ["N", "2i", 0.24, 0.2932, 0.4824], ["N", "2i", 0.3063, 0.8753, 0.6153], ["H", "2i", 0.0006, 0.7482, 0.1057], ["H", "2i", 0.1703, 0.6266, 0.2684], ["H", "2i", 0.201, 0.767, 0.0518], ["H", "2i", 0.2228, 0.9085, 0.3981], ["H", "2i", 0.3292, 0.9932, 0.6634], ["H", "2i", 0.3254, 0.2505, 0.6413], ["H", "2i", 0.3354, 0.5512, 0.7184], ["H", "2i", 0.323, 0.5318, 0.967], ["H", "2i", 0.3912, 0.8377, 0.8303]], "relaxed_in": "r²SCAN+rVV10", "starting_structure": "a measured one from the Crystallography Open Database"}, "ground_state": {"method": "r²SCAN+rVV10", "program": "dft", "energy_above_hull_meV_per_atom": 193, "band_gap_eV": 3.33, "magnetic_order": "none"}, "notes_on_the_results": {"notes": ["The gap with spin–orbit coupling is HSE06's, less the 0.01 eV that the coupling takes from the gap in r²SCAN on this structure."]}, "run_times": {"this_property": ["HSE06 single point with band energies (53 atoms, 12 k-points, bands at 6 k-points): 39 s on 16 vCPUs (Intel Xeon).", "r²SCAN single point, 2 runs (53 atoms): 11 s (24 k-points) and 24 s (96 k-points) on 16 vCPUs (Intel Xeon).", "r²SCAN single point with band energies, 3 runs (53 atoms, 24 k-points): from 7 s (bands at 15 k-points) to 29 s (bands at 94 k-points) on 16 vCPUs, summing to 44 s.", "r²SCAN+SOC single point with band energies (53 atoms, 24 k-points, with a search for the band edges over many further k-points): 42 s on 16 vCPUs (Intel Xeon).", "Together these used 43 vCPU-minutes.", "Of these, the runs added for a study of the band edges with spin–orbit coupling (methods run: r²SCAN, r²SCAN+SOC) used 32 vCPU-minutes.", "A calculation may also rest on runs that weren't added for it."]}}